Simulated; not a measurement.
{"formula": "LaMgReO6", "space_group": "P312", "property": "band gap", "method": {"name": "HSE06, without phonons or spin–orbit coupling, but for the values that name the coupling", "program": "dft", "known_error": "In our tests on 25 oxides of early transition metals to which it gave 2 to 4 eV, HSE06 missed the measured gap, mostly an edge of absorption, by 0.4 eV on average, and was usually too wide."}, "notes": ["HSE06's band edges were sought on its k-mesh, at points where the ground state's bands lie at or near their edges, and where its own levels pointed to a narrower gap. So a place that symmetry doesn't fix is usually taken from those bands, and is only rough.", "The change that spin–orbit coupling makes to the gap is from HSE06 made self-consistent with it.", "Coordinates of k are in the reciprocal axes of the conventional cell."], "structure": {"cell": {"a": 5.2, "c": 5.117}, "sites": [["La", "1a", 0, 0, 0], ["Mg", "1d", "1/3", "2/3", 0.5], ["Re", "1f", "2/3", "1/3", 0.5], ["O", "6l", 0.3843, 0.0258, 0.7092]], "relaxed_in": "r²SCAN", "starting_structure": "a calculated one from the Alexandria database"}, "values": {"band_gap_eV": 3.4, "gap_type": "indirect", "valence_top_at": "near k = (0.26, 0, 0)", "conduction_bottom_at": "Γ", "least_direct_gap_eV": 3.53, "least_direct_gap_at": "near k = (0.05, 0.02, 0)", "band_gap_with_spin_orbit_eV": 3.32, "least_direct_gap_with_spin_orbit_eV": 3.43}, "ground_state": {"method": "r²SCAN", "program": "dft", "energy_above_hull_meV_per_atom": 29, "band_gap_eV": 2.44, "band_gap_with_spin_orbit_eV": 2.36, "magnetic_order": "none"}, "run_times": {"this_property": ["HSE06 single point with band energies, 2 runs (9 atoms): 32 s (4×4×4 k-mesh, bands at 2 k-points) and 33 s (96 k-points, bands at 3 k-points) on 16 vCPUs (Intel Xeon).", "HSE06+SOC single point with band energies (9 atoms, 4×4×4 k-mesh, bands at 2 k-points): 4.5 min on 16 vCPUs (Intel Xeon).", "Together these used 90 vCPU-minutes."]}}